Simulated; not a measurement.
{"formula": "Rb2AgVTe4", "space_group": "Fddd", "property": "orbital make-up of the electronic states", "method": {"name": "r²SCAN+rVV10, with Löwdin's projections of the states", "program": "our DFT code", "known_error": "In our tests on 61 crystals, our DFT code and VASP agreed within 0.05 eV on a centre and 1 point on a share nine times in ten, but another choice of orbitals often changes a share by 10 to 60% of itself, and typically moves a centre by 0.1 eV, or by 0.3 for an early metal's d and 0.7 for a metal's p."}, "notes": ["Our DFT code projects the states on free atoms' orbitals, made orthogonal by Löwdin's method, and our own script averages over energy, so counts and shares are approximate.", "A shell's centre is the mean energy of the middle 80% of its filled states, over all its element's atoms, and its marks are the means around their 10% and 90% points. Its count includes its share of the bonds, so a formally empty shell has one too.", "Energies are from the valence-band top, and states are counted down to −12 eV, or −17 for Rb 4p, V 3d, Te 5s and Te 5p. A shell may have gaps between its marks, so its centre is a mean and needn't be a level. Weight in a distant band can pull a mark far out, and the centre too.", "The shares of the highest filled and the lowest empty state are means over any states that are degenerate with them. Those within 0.3 eV can differ, since a flatter band nearby can outweigh that state.", "The rest of the states lies in shells that aren't named, such as most elements' outer s, or in no orbital, as between the atoms. Most metals' empty p shells aren't projected on, so their neighbours' counts and shares take in part of that weight.", "These states are calculated without spin–orbit coupling, which would split Rb 4p and Te 5p.", "The remaining notes are on the crystal's structure and ground state.", "r²SCAN+rVV10 puts Cu's and Ag's filled d levels too high, so such a compound's gap is typically 0.6 to 1.1 eV too narrow, and can close."], "structure": {"origin_choice": 2, "cell": {"a": 6.303, "b": 14.333, "c": 25.28}, "sites": [["Rb", "16g", 0.125, 0.125, 0.4414], ["Ag", "8a", 0.125, 0.125, 0.125], ["V", "8b", 0.125, 0.125, 0.625], ["Te", "32h", 0.0942, 0.2717, 0.9346]], "relaxed_in": "r²SCAN+rVV10", "starting_structure": "a calculated one, made by putting other elements into a structure from the Materials Project or the Crystallography Open Database and relaxing it with the learned potential PET-OMat"}, "values": {"filled_shells": {"Rb 4p": {"electrons_per_atom": 6.0, "centre_eV": -11.18, "lower_mark_eV": -11.4, "upper_mark_eV": -10.7}, "Ag 4d": {"electrons_per_atom": 9.8, "centre_eV": -4.26, "lower_mark_eV": -4.6, "upper_mark_eV": -2.6}, "V 3d": {"electrons_per_atom": 3.9, "centre_eV": -1.89, "lower_mark_eV": -3.8, "upper_mark_eV": -1.2}, "Te 5s": {"electrons_per_atom": 1.8, "centre_eV": -10.54, "lower_mark_eV": -11.4, "upper_mark_eV": -8.7}, "Te 5p": {"electrons_per_atom": 4.7, "centre_eV": -1.94, "lower_mark_eV": -3.8, "upper_mark_eV": -0.5}}, "shares_within_0.3_eV_of_the_valence_band_top_percent": {"Te 5p": 88, "Ag 4d": 6, "V 3d": 3, "the rest": 3}, "shares_within_0.3_eV_of_the_conduction_band_bottom_percent": {"V 3d": 71, "Te 5p": 21, "Ag 4d": 1, "Te 5s": 1, "the rest": 5}, "shares_of_the_highest_filled_state_percent": {"Te 5p": 86, "Ag 4d": 8, "V 3d": 3, "the rest": 2}, "shares_of_the_lowest_empty_state_percent": {"V 3d": 76, "Te 5p": 16, "Te 5s": 1, "the rest": 6}}, "ground_state": {"method": "r²SCAN+rVV10", "program": "our DFT code", "energy_above_hull_meV_per_atom": 37, "magnetic_order": "none"}, "notes_on_the_results": {"notes": ["The highest energy at which Rb 4p holds most of the states is −10.86 eV, with no empty range between that and the next filled states."]}, "run_times": {"this_property": ["Our DFT code, r²SCAN+rVV10 single point with density of states (16 atoms, 5×5×5 k-mesh, 10×10×10 k-mesh for the density of states): 1.7 min on 16 vCPUs (Intel Xeon)."]}}